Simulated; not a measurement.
{"step": "Al(N(CH3)2)2(acac)* → Al(N(CH3)2)(acac)* + N(CH3)2*", "abbreviations": {"acac": "acetylacetonate, C5H7O2"}, "face": "RhAl(110)", "about": "Part of a network of reactions for the thermal atomic layer deposition of RhAl on itself. The slab was cut from the crystal at rev-vdW-DF2's lattice (a = 2.990 Å), and is 6.4 Å thick, with its lowest 50% of atoms held and Al and Rh outermost. In rev-vdW-DF2 it had the lowest surface energy of 8 endings of 5 low-index faces that aren't polar, each in its smallest cell, at chemical potentials midway between those of the film's equilibria with its two neighbouring solids. In rev-vdW-DF2's tests of this slab with Cl, CO and an adatom, a finer k-mesh than the energies' moved an energy of adsorption by up to 0.04 eV (2.3%), a wider cell (where the site was the same) by 0.009 eV (0.5%), and more held layers by 0.06 eV (3.7%), where the percentages are of those energies' mean size.", "method": "Plane-wave PAW DFT in our DFT code. rev-vdW-DF2 made the structures and vibrations, from starts that learned potentials proposed, and r²SCAN+rVV10, optB88-vdW and RPBE are single points on those structures. optB88-vdW is close kin to rev-vdW-DF2, so their agreement shows little, and RPBE has no dispersion, so it binds large fragments too weakly. A star marks what is adsorbed. Each fragment is alone in its cell on a clean face, where a film that grows is crowded and rough. Energies are electronic, with no zero-point energy unless they say so. The slab is Al56Rh56, with its lowest 56 atoms held, in a cell of 1.77 nm² by 27.5 Å, with a dipole correction. Its k-mesh is 2×2 shifted for structures and 2×2 shifted for energies, which are extrapolated from a Gaussian smearing of 0.2 eV. Each energy had a search for lower electronic states. rev-vdW-DF2's also tested for a magnet, and the other methods have spin only where it found one. Wavenumbers are with the slab held still, so by the reduced mass the stretch of a bond to one of its atoms is too low, by up to about half where that atom is much the lighter. Reactants and products are each at their lowest found, and apart, from runs that aren't among those timed here. Free molecules and solids were relaxed in rev-vdW-DF2 too, in cells and meshes of their own, and each method has one cutoff for them and the slab. Atoms count as bonded within 1.22 times the sum of their covalent radii plus 0.1 Å, and hollows of different stacking aren't told apart.", "search": "The learned potential PET-MAD began 18 scans and 40 guesses with the bonds half made, and refined the lowest, which it also tried at 24 other places. Another learned potential climbed from 32 copies of the lowest tops. DFT tried 3 of the lowest paths, and a lower one may exist. Moves between sites and conformers are taken to be faster than the step. One calculator jumped between all these structures, which is the likely cause of any warning on its trajectory's energy.", "known_errors": ["Against 15 barriers of small molecules on Ru, Rh, Ir and NiAl, derived from measurements (three are those of functionals that match molecular beams, one of them RPBE), the mean absolute error was 0.41 eV (46% of the mean size) in rev-vdW-DF2, 0.50 (55%) in r²SCAN+rVV10, 0.35 (39%) in optB88-vdW and 0.16 (18%) in RPBE. On average rev-vdW-DF2 put the 7 from the gas 0.56 eV (77%) too low, the 5 splittings on the surface 0.29 eV (31%) too low and the 3 recombinations 0.28 eV (22%) too high. In rev-vdW-DF2, 29 differences between them of over 0.2 eV (0.87 on average) were 58% off, and 86% had the right sign. So rev-vdW-DF2 missed our pass mark (0.2 eV and 25%, with differences under 50% off and 85% right in sign). RPBE met it. Trends between faces are barely tested. No measured case had a halogen, a precursor or a large ligand, or was on Mo or a silicide.", "In all 26 whole reactions that were checked against tabulated enthalpies (of metal halides, carbonyls and RuO₄), all four methods put the way from the gaseous precursor to the film too far uphill, by a mean 1.6 to 1.9 eV a molecule (47% to 57% of the mean size). Their spread doesn't show this error, and how it's shared among the steps is unknown.", "A random 162 steps were searched again on PET-MAD alone, about three times as hard and from another seed. In rev-vdW-DF2 its top was over 0.1 eV lower (about 14% of a typical barrier) in 24, and that much higher in 11. Only 10 of the lower ones were converged saddles that lead to the products, and those were at most 0.5 eV lower.", "As a test of the program alone, VASP made r²SCAN+rVV10 single points on the same structures for 1099 steps of smaller fragments without spin. Its barriers differed from our DFT code's by a mean 0.004 eV (0.6% of their mean size), and by at most 0.03."], "outcome": "The top is a saddle that was converged on DFT's forces, with a negative curvature along its mode. DFT relaxations from its two sides gave the structures before and after it. Those could stop at 0.05 eV/Å, so either may be a shelf and no true minimum.", "top_above_the_reactants_eV": {"rev-vdW-DF2": 0.35, "r²SCAN+rVV10": 0.54, "optB88-vdW": 0.19, "RPBE": -0.51, "range": "1.05 eV, 264% of their mean size (0.35 eV without RPBE)"}, "top_above_the_free_molecule_eV": {"rev-vdW-DF2": -1.94, "r²SCAN+rVV10": -2.15, "optB88-vdW": -2.12, "RPBE": 0.06, "range": "2.21 eV, 141% of their mean size (0.21 eV without RPBE)", "signs": "differ, but only by RPBE's"}, "reaction_energy_eV": {"rev-vdW-DF2": -0.38, "r²SCAN+rVV10": -0.31, "optB88-vdW": -0.44, "RPBE": -1.15, "range": "0.84 eV, 147% of their mean size (0.13 eV without RPBE)", "signs": "agree"}, "rates": {"about": "By transition-state theory, at kT/h over the highest in free energy of the top and the two sides, with no tunnelling, diffusion or count of equivalent paths. Where two fragments meet, a constant is per site, and is to be multiplied by both coverages. The adsorbate's atoms vibrate harmonically on a rigid slab, with imaginary modes and those under 50 cm⁻¹ raised to that, which understates the entropy of what is loosely bound.", "°C": [200, 300, 400], "forward": {"rev-vdW-DF2_zero_point_change_to_the_top_eV": 0.01, "rev-vdW-DF2_prefactor_over_the_top_at_300_°C_per_s": "1.9e+14", "log10_rate_constant_per_s": {"rev-vdW-DF2": [10.3, 11.1, 11.6], "r²SCAN+rVV10": [8.4, 9.5, 10.2], "optB88-vdW": [12.1, 12.5, 12.9], "RPBE": [13.0, 13.1, 13.1], "range": [4.6, 3.6, 2.9], "range_without_RPBE": [3.7, 3.0, 2.7]}}, "backward": {"rev-vdW-DF2_zero_point_change_to_the_top_eV": 0.01, "rev-vdW-DF2_prefactor_over_the_top_at_300_°C_per_s": "2.0e+12", "log10_rate_constant_per_s": {"rev-vdW-DF2": [4.3, 5.7, 6.7], "r²SCAN+rVV10": [3.1, 4.7, 5.9], "optB88-vdW": [5.4, 6.6, 7.4], "RPBE": [-1.2, 1.0, 2.5], "range": [6.6, 5.6, 4.9], "range_without_RPBE": [2.3, 1.9, 1.5]}}, "from_the_gas": {"about": "Of an ideal gas that is trapped at every collision, and then either leaves or takes this step, on 15 sites a nm².", "collisions_per_site_and_s_at_10_Pa": [5500.0, 5000.0, 4600.0], "log10_chance_per_collision": {"rev-vdW-DF2": [0.0, 0.0, 0.0], "r²SCAN+rVV10": [0.0, 0.0, 0.0], "optB88-vdW": [0.0, 0.0, 0.0], "RPBE": [-15.8, -14.6, -13.8], "range": [15.8, 14.6, 13.8], "range_without_RPBE": [0.0, 0.0, 0.0]}}}, "in_rev-vdW-DF2": {"apart": {"Al(N(CH3)2)2(acac)*": "Al to 1 Al; C to 1 Rh (×3); O to 1 Al (×2); N to 1 Rh", "Al(N(CH3)2)(acac)*": "Al to 1 Al and 1 Rh; N to 1 Al", "N(CH3)2*": "N to 1 Al and 1 Rh"}, "along_the_path": {"before": {"eV_against_the_top_on_the_structures_mesh": -0.03, "parting_Al1–N29_Å": 2.21, "bonded": "Al to 2 Al and 1 Rh; N to 1 Al (×2)"}, "top": {"eV_against_the_top_on_the_structures_mesh": 0.0, "parting_Al1–N29_Å": 2.65, "bonded": "Al to 1 Al and 1 Rh; N to 1 Al (×2)"}, "after": {"eV_against_the_top_on_the_structures_mesh": -0.54, "parting_Al1–N29_Å": 4.27, "bonded": "Al to 1 Al and 1 Rh; N to 1 Al; N to 1 Al and 1 Rh"}}, "at_the_top": {"bonds_to_the_slab_Å": {"Al1–Rh(s)": [2.43], "Al1–Al(s)": [3.01], "N20–Al(s)": [2.01], "N29–Al(s)": [1.92]}, "own_bonds_Å": {"C2–C6": 1.5, "Al1–O7": 1.85, "C6–O7": 1.29, "C6–C8": 1.41, "C8–C10": 1.41, "C10–C11": 1.5, "Al1–O15": 1.85, "C10–O15": 1.29, "Al1–N20": 2.07, "C16–N20": 1.48, "N20–C21": 1.48, "C25–N29": 1.46, "N29–C30": 1.46}, "bader_charge_e": -0.27, "bader_charges_e": {"Al1": 2.27, "C2": 0.02, "C6": 0.75, "O7": -1.29, "C8": -0.06, "C10": 0.75, "C11": 0.02, "O15": -1.29, "C16": 0.3, "N20": -1.44, "C21": 0.29, "C25": 0.32, "N29": -1.34, "C30": 0.32}, "work_function_eV": {"clean": 5.02, "with_it": 3.73}, "d_band_centre_of_the_bonded_atoms_when_clean_eV": -1.62, "largest_move_of_a_slab_atom_Å": 0.45, "wavenumbers_cm-1": "77i 23 44 53 69 84 89 102 106 114 123 166 174 198 202 221 228 242 250 255 260 269 292 300 327 335 348 368 379 406 448 474 490 520 542 601 645 680 776 875 894 934 937 1001 1008 1016 1022 1024 1032 1065 1073 1091 1111 1114 1135 1183 1199 1201 1275 1344 1346 1372 1376 1381 1396 1400 1404 1410 1413 1417 1418 1427 1430 1435 1437 1447 1451 1452 1521 1556 2824 2852 2864 2882 2884 2896 2921 2923 2935 2940 2946 2946 2952 2979 3004 3005 3056 3057 3118", "structure_Å": "Al1 0.00 0.00 2.26; C2 1.12 2.23 5.56; H3 2.10 2.57 5.18; H4 0.42 3.05 5.40; H5 1.20 2.01 6.63; C6 0.67 1.04 4.76; O7 0.62 1.23 3.49; C8 0.35 -0.17 5.39; H9 0.45 -0.22 6.48; C10 -0.06 -1.33 4.71; C11 -0.34 -2.60 5.46; H12 0.30 -3.40 5.05; H13 -1.38 -2.91 5.27; H14 -0.17 -2.51 6.54; O15 -0.22 -1.40 3.44; C16 -2.17 1.95 3.08; H17 -1.50 2.72 2.69; H18 -1.98 1.83 4.17; H19 -3.21 2.29 2.95; N20 -1.96 0.67 2.38; C21 -2.87 -0.34 2.96; H22 -2.69 -0.44 4.05; H23 -2.72 -1.32 2.49; H24 -3.93 -0.04 2.81; C25 3.34 0.21 2.97; H26 3.13 1.20 2.52; H27 3.15 0.28 4.06; H28 4.43 0.01 2.84; N29 2.51 -0.83 2.36; C30 2.72 -2.09 3.07; H31 3.77 -2.44 2.99; H32 2.07 -2.88 2.64; H33 2.48 -1.98 4.14; Al(s) -2.20 0.84 0.39; Rh(s) 0.20 -0.04 -0.17; Al(s) 2.57 -0.89 0.44"}}, "notes": ["Whatever has over nine atoms other than H is in a wider cell than the rest. Each energy is taken against its own cell's clean slab.", "In RPBE the reactant lies above the free molecule at this structure, so that method's rates here mean little.", "No barrier was sought between the gas and its adsorbed state.", "In RPBE the top lies below the reactants or the products, so the barrier is only the rise to the higher of those."], "run_times": ["a search for a fragment's poses with the learned potential PET-MAD (145 atoms): 1,346 s on 16 vCPUs (AMD EPYC).", "a search for a step's saddles with the learned potential PET-MAD (145 atoms): 2,601 s on 16 vCPUs (AMD EPYC).", "rev-vdW-DF2 search for a saddle and its ends in our DFT code, with the learned potential PET-MAD choosing the steps (145 atoms): 3,016 s on 16 vCPUs (AMD EPYC).", "rev-vdW-DF2 relaxation of a slab in our DFT code (112 atoms): 67 s on 16 vCPUs (AMD EPYC).", "rev-vdW-DF2 single point on a slab in our DFT code, with a search for lower electronic states, 3 runs (112 to 145 atoms): 45 to 435 s each on 16 vCPUs (AMD EPYC).", "r²SCAN+rVV10 single point on a slab in our DFT code, with a search for lower electronic states, 2 runs (112 to 145 atoms): 139 to 745 s each on 16 vCPUs (AMD EPYC, Intel Xeon).", "optB88-vdW single point on a slab in our DFT code, with a search for lower electronic states, 2 runs (112 to 145 atoms): 38 to 158 s each on 16 vCPUs (AMD EPYC, Intel Xeon).", "RPBE single point on a slab in our DFT code, with a search for lower electronic states, 2 runs (112 to 145 atoms): 48 to 50 s each on 16 vCPUs (AMD EPYC).", "searches for saddles and their ends with a learned potential, and not DFT (145 atoms): 10 s on one shared H100.", "rev-vdW-DF2 force constants of an adsorbate by finite differences in our DFT code, 6 runs (145 atoms): 1,124 to 4,417 s each on 16 vCPUs (AMD EPYC, Intel Xeon)."]}